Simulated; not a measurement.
{"formula": "Co5RhS8", "space_group": "F-43m", "property": "infrared spectrum", "method": {"name": "PBEsol+U (U = 3.32 eV on Co and 3.5 eV on Rh), from the harmonic vibrations at Γ and the Born charges", "program": "dft", "known_error": "In our tests of r²SCAN on 200 measured infrared and Raman lines of 41 crystals, half of the frequencies were within 1.6% and nine in ten within 7%, soft ones worst, but no intensity was compared with a measurement; none of those tests was on a magnet or was in PBEsol+U."}, "notes": ["By symmetry, the optical modes are 3A1 + 3E, seen in Raman spectra alone; 7T2, seen in both Raman and infrared spectra; and 3T1, seen in neither.", "Only a few kinds of bond are examined in naming a mode's motion, so it may also stretch others.", "The lines are at their harmonic, transverse frequencies. Stability away from Γ wasn't calculated. Intensities are areas, averaged over directions and for a mole of the formula as it's written. A relative one has the largest as 100, and is null where symmetry forbids the line. Only the main shares of the kinetic energy are given.", "The remaining notes are on the crystal's structure and ground state.", "r²SCAN's large moments can open a gap in a chalcogenide or pnictide of Fe, Co or Ni that is really a metal, as FeSe is, though a real gap may also be over twice as wide.", "r²SCAN can choose the wrong magnetic order, or give one to a crystal that really has none."], "values": {"infrared_active_lines": 7, "strongest_line_cm-1": null}, "structure": {"cell": {"a": 9.457}, "sites": [["Co", "4a", 0, 0, 0], ["Co", "16e", 0.625, 0.625, 0.625], ["Rh", "4c", 0.25, 0.25, 0.25], ["S", "16e", 0.3887, 0.3887, 0.3887], ["S", "16e", 0.864, 0.864, 0.864]], "relaxed_in": "r²SCAN", "starting_structure": "a calculated one from the Alexandria database"}, "ground_state": {"method": "r²SCAN", "program": "dft", "energy_above_hull_meV_per_atom": 57, "magnetic_order": "ferrimagnetic"}, "notes_on_the_results": {"notes": ["In r²SCAN the gap is under 0.3 eV, so the crystal was relaxed again in PBEsol+U, with a U of 3.32 eV on Co and 3.5 eV on Rh. These results are for that crystal, and the structure that is given is the one from which it began. The new cell is 1.4% smaller, and its gap on the k-mesh is 0.08 eV. In PBEsol+U the gap is only 0.07 eV, under our limit of 0.1 eV, below which the response to a field may not be converged. So the spectrum's numbers are only as calculated, and none but the number of lines counts as a value.", "The Born charges, as means over directions and each element's atoms, are 0.66 for Co, 1.14 for Rh and −0.56 for S. A line's dipole needn't follow from the mean Born charges, since their principal values run from −0.16 to 2.18 for Co and from −1.10 to 1.22 for S. A flat surface's strongest phonon polariton, at which the permittivity is −1, lies at 378 cm⁻¹."]}, "run_times": {"this_property": ["r²SCAN+U single point, 13 runs (14 atoms, spin-polarised): from 8 s (3×3×3 k-mesh, light settings) to 40 s (4×4×4 k-mesh) on 4 vCPUs (AMD EPYC), summing to 4.2 min.", "r²SCAN+U search for the lowest filling of the orbitals, 2 runs (14 atoms, 16 k-points, spin-polarised, light settings): 10 to 26 s each on 4 vCPUs (AMD EPYC).", "r²SCAN+U relaxation (14 atoms, 5×5×5 k-mesh, spin-polarised, 5 steps): 10 s on 16 vCPUs (AMD EPYC).", "PBEsol+U single point, 9 runs (14 atoms, spin-polarised): from 5 s (3×3×3 k-mesh, light settings) to 16 s (432 k-points) on 4 vCPUs (AMD EPYC), summing to 77 s.", "PBEsol+U search for the lowest filling of the orbitals, 2 runs (14 atoms, 16 k-points, spin-polarised, light settings): 5 to 10 s each on 4 vCPUs (AMD EPYC).", "PBEsol+U relaxation (14 atoms, 6×6×6 k-mesh, spin-polarised, 4 steps): 23 s on 16 vCPUs (Intel Xeon).", "PBEsol+U single point with band energies (14 atoms, 432 k-points, bands at 46 k-points, spin-polarised): 16 s on 16 vCPUs (Intel Xeon).", "PBEsol+U single point with band energies (14 atoms, 432 k-points, bands at 17 k-points, spin-polarised): 25 s on 4 vCPUs (AMD EPYC).", "PBEsol+U DFPT Γ-point phonons, permittivity and Born charges with their ground state (14 atoms, 6×6×6 k-mesh, further k-points of its own for the field's response, spin-polarised): 2.1 min on 16 vCPUs (AMD EPYC).", "Together these used 74 vCPU-minutes."]}}